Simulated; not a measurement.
{"material": "La on 3C-SiC(001)", "family": "contacts to silicon carbide", "design": {"semiconductor": "3C-SiC", "face": "(001)", "contact": "La"}, "name": "La on 3C-SiC(001)", "semiconductor": "3C-SiC", "semiconductor_face": "(001)", "contact": "La", "contact_structure": "fcc", "contact_space_group": "Fm-3m", "spin": "none, so any magnetic order is left out", "terminating_element": null, "segregated_element": null, "method": "Periodic cells of alternating semiconductor and contact, each with two interfaces and its own orientation of the contact, which takes the strain. The learned potential PET-MAD chose each cell's endings and arrangement. Our DFT code then relaxed all but the semiconductor's middle in r²SCAN (PAW, 480 eV). A barrier joins r²SCAN's Fermi level to the bulk's HSE06 band edges through the electrostatic potential in that middle, with spin–orbit coupling in the valence edge. It and the interface energy are means of the cell's two interfaces. The interface energy is against the bulk semiconductor and the strained contact, whose strain energy is the learned potential's, at the chemical potentials given, which are in the middle of any range that is left free, and against the pure element for any added atoms. That with no reservoir has each cell at the potentials that favour it least, of those that the two crystals allow. A relaxation has settled once its forces are under 0.12 eV/Å and the next step promises under 0.03 eV, or once they are under 0.35 eV/Å and two steps have gained under 0.03 eV.", "check_against_measurements": {"summary": "This method failed its comparison with measurements on such contacts. Against 8 published barriers of cleanly laid or reacted contacts on bare 6H-SiC, it was 0.39 eV off (root mean square), and 0.18 eV too high on average. Seven more, on oxygen-covered 3C-SiC, were 0.71 eV too low. Over all 15, the difference between two contacts was 0.51 eV off, which is worse than the 0.41 eV of predicting none, and had the right sign in only 12 of 23 pairs that differ by 0.2 eV or more. Most compounds, and interface energies, are unchecked. The calculated gaps are 0.11 to 0.14 eV under the measured ones in Hara's thesis (Kyoto University). So these values are this method's, and aren't known to be a real contact's.", "properties": {}}, "notes": ["every interface is clean and at 0 K; the search lets the outer 3 to 4 Å of each crystal mix, which for a reactive metal can take up most or all of the contact, as that may be only 11 Å thick", "the search is short and can miss the lowest arrangement, and the barriers have no image lowering or band bending", "the k-mesh is shifted to leave out the zone's centre, so states at a band's very edge aren't sampled; a negative barrier means that the Fermi level lies in the band, and its size is rough", "VASP supplied the band edges' small steps from the k-mesh to the true extrema, and the spin–orbit shift"], "caution": "Some of these results are doubtful; see the notes after them.", "electron_barrier_eV": 0.56, "hole_barrier_eV": 1.67, "hse06_band_gap_eV": 2.22, "interface_energy_J_per_m2": 0.91, "interface_energy_with_no_reservoir_J_per_m2": 1.28, "values_are": "means over the cells", "cells_without_a_result": 0, "barrier_standard_error_eV": 0.16, "barrier_standard_error_is": "from the 0.27 eV by which such a contact's cells usually scatter", "chemical_potentials_against_the_elements_eV": {"Si": -0.36, "C": -0.36, "La": 0.0}, "cells": [{"contact_face": "(110)", "contact_strains_percent": [0.9, -4.9], "area_angstrom2": 56.9, "formula": "C60La20Si66", "electron_barrier_eV": 0.83, "hole_barrier_eV": 1.4, "interface_energy_J_per_m2": 0.82, "rough_electron_barriers_at_the_semiconductors_upper_and_lower_faces_from_the_field_in_its_middle_eV": [1.18, 0.48], "k_mesh": [4, 4, 1], "largest_force_eV_per_angstrom": 0.084, "relaxation_settled": true, "thickest_mixed_layer_angstrom": 3.1, "contact_atoms": 20, "contact_atoms_over_3.6_angstrom_from_the_semiconductors": 4, "structure_from_the_learned_potential": {"lattice_angstrom": [[6.157, 0.0, 0.0], [0.0, 9.236, 0.0], [-0.401, 0.435, 36.521]], "species": ["Si", "La", "La", "La", "La", "La", "La", "Si", "Si", "Si", "Si", "Si", "Si", "C", "C", "C", "C", "C", "C", "Si", "Si", "Si", "Si", "Si", "Si", "C", "C", "C", "C", "C", "C", "Si", "Si", "Si", "Si", "Si", "Si", "C", "C", "C", "C", "C", "C", "Si", "Si", "Si", "Si", "Si", "Si", "C", "C", "C", "C", "C", "C", "Si", "Si", "Si", "Si", "Si", "Si", "C", "C", "C", "C", "C", "C", "Si", "Si", "Si", "Si", "Si", "Si", "C", "C", "C", "C", "C", "C", "Si", "Si", "Si", "Si", "Si", "Si", "C", "C", "C", "C", "C", "C", "Si", "Si", "Si", "Si", "Si", "Si", "C", "C", "C", "C", "C", "C", "Si", "Si", "Si", "Si", "Si", "Si", "C", "C", "C", "C", "C", "C", "Si", "Si", "Si", "Si", "Si", "Si", "C", "C", "C", "C", "C", "C", "Si", "Si", "Si", "Si", "La", "La", "Si", "La", "La", "La", "La", "La", "La", "La", "La", "La", "La", "La", "La"], "cartesian_positions_angstrom": [[3.132, 6.003, -17.375], [1.44, 8.538, -17.343], [5.401, 1.852, -17.18], [1.473, 5.127, -14.983], [4.542, 4.196, -15.063], [4.544, 7.817, -14.964], [1.585, 1.47, -14.295], [2.871, 6.15, -12.524], [0.183, 6.167, -12.516], [5.891, 3.173, -12.529], [3.343, 3.176, -12.507], [5.879, 9.166, -12.522], [3.368, 9.166, -12.503], [0.002, 1.556, -11.523], [3.072, 1.556, -11.517], [6.149, 7.678, -11.404], [3.089, 7.668, -11.411], [6.15, 4.649, -11.39], [3.083, 4.651, -11.383], [1.535, 1.548, -10.41], [4.619, 1.551, -10.383], [1.541, 7.703, -10.342], [4.619, 7.67, -10.321], [1.537, 4.619, -10.325], [4.618, 4.655, -10.309], [1.538, 0.025, -9.291], [4.616, 0.013, -9.285], [1.538, 3.061, -9.279], [4.617, 3.079, -9.271], [1.538, 6.167, -9.246], [4.618, 6.166, -9.213], [3.076, 0.014, -8.182], [0.0, 0.012, -8.183], [0.001, 3.072, -8.177], [3.076, 3.072, -8.176], [0.005, 6.162, -8.149], [3.072, 6.163, -8.149], [3.078, 1.541, -7.082], [-0.001, 1.54, -7.083], [0.003, 7.711, -7.081], [3.075, 7.712, -7.081], [0.003, 4.611, -7.08], [3.074, 4.612, -7.08], [4.618, 7.705, -5.991], [1.538, 1.541, -5.99], [4.618, 1.541, -5.99], [4.617, 4.616, -5.991], [1.539, 7.706, -5.986], [1.539, 4.615, -5.987], [1.539, 3.078, -4.9], [1.539, 6.16, -4.904], [1.539, 0.005, -4.898], [4.618, 3.08, -4.902], [4.617, 6.16, -4.906], [4.617, 0.004, -4.9], [3.079, 0.0, -3.81], [3.079, 3.079, -3.81], [3.079, 6.157, -3.81], [6.157, 0.0, -3.81], [6.157, 3.079, -3.81], [6.157, 6.157, -3.81], [3.079, 1.539, -2.721], [3.079, 4.618, -2.721], [3.079, 7.696, -2.721], [6.157, 1.539, -2.721], [6.157, 4.618, -2.721], [6.157, 7.696, -2.721], [4.618, 7.696, -1.633], [4.618, 1.539, -1.633], [4.618, 4.618, -1.633], [1.539, 7.696, -1.633], [1.539, 1.539, -1.633], [1.539, 4.618, -1.633], [4.618, 0.0, -0.544], [4.618, 3.079, -0.544], [4.618, 6.157, -0.544], [1.539, 0.0, -0.544], [1.539, 3.079, -0.544], [1.539, 6.157, -0.544], [0.0, 6.157, 0.544], [0.0, 0.0, 0.544], [0.0, 3.079, 0.544], [3.079, 6.157, 0.544], [3.079, 0.0, 0.544], [3.079, 3.079, 0.544], [0.0, 7.696, 1.633], [0.0, 1.539, 1.633], [0.0, 4.618, 1.633], [3.079, 7.696, 1.633], [3.079, 1.539, 1.633], [3.079, 4.618, 1.633], [1.539, 4.618, 2.721], [1.539, 7.696, 2.721], [1.539, 1.539, 2.721], [4.618, 4.618, 2.721], [4.618, 7.696, 2.721], [4.618, 1.539, 2.721], [1.539, 6.157, 3.81], [1.539, 0.0, 3.81], [1.539, 3.079, 3.81], [4.618, 6.157, 3.81], [4.618, 0.0, 3.81], [4.618, 3.079, 3.81], [3.079, 3.074, 4.902], [3.079, 6.164, 4.911], [3.08, -0.006, 4.9], [6.157, 3.074, 4.903], [6.157, 6.156, 4.9], [6.158, -0.005, 4.915], [3.086, 1.532, 5.98], [3.073, 4.61, 5.985], [0.003, 1.549, 5.989], [6.147, 4.619, 5.989], [3.08, 7.708, 5.999], [0.004, 7.674, 5.999], [1.524, 4.634, 7.078], [4.615, 4.63, 7.086], [4.609, 1.509, 7.086], [1.562, 1.511, 7.085], [4.629, 7.69, 7.108], [1.537, 7.699, 7.119], [4.692, 9.233, 8.146], [1.552, 3.079, 8.147], [1.554, 6.151, 8.168], [1.533, 0.014, 8.158], [4.565, 6.155, 8.179], [4.601, 3.07, 8.165], [3.048, 5.751, 9.199], [0.012, 2.815, 9.197], [0.037, 0.318, 9.257], [3.062, 3.268, 9.295], [3.149, 8.756, 9.91], [6.121, 5.933, 10.028], [2.637, 2.14, 11.479], [5.668, 2.483, 12.093], [2.83, 5.153, 12.207], [0.813, 8.824, 12.525], [5.764, 5.848, 14.369], [2.332, 3.049, 14.432], [3.712, -0.102, 13.683], [2.571, 6.304, 16.011], [5.207, 3.155, 15.956], [0.424, 0.12, 15.788], [5.66, 5.958, 18.19], [2.117, 3.405, 18.3], [3.717, -0.143, 17.544]]}, "structure_relaxed_in_r2scan": {"lattice_angstrom": [[6.157, 0.0, 0.0], [0.0, 9.236, 0.0], [-0.475, 0.417, 36.783]], "species": ["Si", "La", "La", "La", "La", "La", "La", "Si", "Si", "Si", "Si", "Si", "Si", "C", "C", "C", "C", "C", "C", "Si", "Si", "Si", "Si", "Si", "Si", "C", "C", "C", "C", "C", "C", "Si", "Si", "Si", "Si", "Si", "Si", "C", "C", "C", "C", "C", "C", "Si", "Si", "Si", "Si", "Si", "Si", "C", "C", "C", "C", "C", "C", "Si", "Si", "Si", "Si", "Si", "Si", "C", "C", "C", "C", "C", "C", "Si", "Si", "Si", "Si", "Si", "Si", "C", "C", "C", "C", "C", "C", "Si", "Si", "Si", "Si", "Si", "Si", "C", "C", "C", "C", "C", "C", "Si", "Si", "Si", "Si", "Si", "Si", "C", "C", "C", "C", "C", "C", "Si", "Si", "Si", "Si", "Si", "Si", "C", "C", "C", "C", "C", "C", "Si", "Si", "Si", "Si", "Si", "Si", "C", "C", "C", "C", "C", "C", "Si", "Si", "Si", "Si", "La", "La", "Si", "La", "La", "La", "La", "La", "La", "La", "La", "La", "La", "La", "La"], "cartesian_positions_angstrom": [[3.213, 5.968, -17.459], [1.441, 8.433, -17.525], [5.593, 1.869, -17.242], [1.459, 5.355, -15.076], [4.505, 4.068, -15.086], [4.556, 7.927, -15.017], [1.591, 1.467, -14.405], [2.886, 6.14, -12.554], [0.167, 6.174, -12.538], [5.915, 3.164, -12.553], [3.326, 3.142, -12.525], [5.902, 9.17, -12.553], [3.34, 9.163, -12.538], [0.005, 1.549, -11.536], [3.076, 1.534, -11.518], [6.153, 7.686, -11.42], [3.088, 7.666, -11.431], [6.153, 4.644, -11.414], [3.084, 4.631, -11.411], [1.537, 1.539, -10.412], [4.622, 1.538, -10.39], [1.541, 7.698, -10.354], [4.62, 7.663, -10.337], [1.538, 4.609, -10.344], [4.62, 4.646, -10.329], [1.541, 0.013, -9.291], [4.616, 0.002, -9.286], [1.538, 3.058, -9.284], [4.619, 3.071, -9.282], [1.542, 6.156, -9.259], [4.619, 6.157, -9.228], [3.077, 0.011, -8.184], [0.002, 0.004, -8.186], [0.002, 3.07, -8.182], [3.078, 3.069, -8.183], [0.007, 6.159, -8.161], [3.074, 6.157, -8.159], [3.079, 1.541, -7.085], [-0.001, 1.537, -7.091], [0.004, 7.704, -7.087], [3.075, 7.706, -7.088], [0.004, 4.611, -7.088], [3.075, 4.608, -7.088], [4.618, 7.7, -5.995], [1.538, 1.539, -5.993], [4.619, 1.538, -5.993], [4.618, 4.614, -5.996], [1.54, 7.703, -5.99], [1.539, 4.612, -5.992], [1.539, 3.076, -4.902], [1.539, 6.156, -4.907], [1.539, 0.004, -4.901], [4.618, 3.078, -4.905], [4.618, 6.157, -4.908], [4.618, -0.0, -4.904], [3.079, 0.0, -3.81], [3.079, 3.079, -3.81], [3.079, 6.157, -3.81], [6.157, 0.0, -3.81], [6.157, 3.079, -3.81], [6.157, 6.157, -3.81], [3.079, 1.539, -2.721], [3.079, 4.618, -2.721], [3.079, 7.696, -2.721], [6.157, 1.539, -2.721], [6.157, 4.618, -2.721], [6.157, 7.696, -2.721], [4.618, 7.696, -1.633], [4.618, 1.539, -1.633], [4.618, 4.618, -1.633], [1.539, 7.696, -1.633], [1.539, 1.539, -1.633], [1.539, 4.618, -1.633], [4.618, 0.0, -0.544], [4.618, 3.079, -0.544], [4.618, 6.157, -0.544], [1.539, 0.0, -0.544], [1.539, 3.079, -0.544], [1.539, 6.157, -0.544], [0.0, 6.157, 0.544], [0.0, 0.0, 0.544], [0.0, 3.079, 0.544], [3.079, 6.157, 0.544], [3.079, 0.0, 0.544], [3.079, 3.079, 0.544], [0.0, 7.696, 1.633], [0.0, 1.539, 1.633], [0.0, 4.618, 1.633], [3.079, 7.696, 1.633], [3.079, 1.539, 1.633], [3.079, 4.618, 1.633], [1.539, 4.618, 2.721], [1.539, 7.696, 2.721], [1.539, 1.539, 2.721], [4.618, 4.618, 2.721], [4.618, 7.696, 2.721], [4.618, 1.539, 2.721], [1.539, 6.157, 3.81], [1.539, 0.0, 3.81], [1.539, 3.079, 3.81], [4.618, 6.157, 3.81], [4.618, 0.0, 3.81], [4.618, 3.079, 3.81], [3.08, 3.073, 4.897], [3.078, 6.166, 4.912], [3.08, -0.002, 4.904], [6.156, 3.072, 4.899], [6.156, 6.161, 4.904], [6.157, 0.0, 4.917], [3.088, 1.537, 5.981], [3.076, 4.607, 5.985], [0.007, 1.556, 5.999], [6.147, 4.612, 5.988], [3.084, 7.712, 6.004], [0.006, 7.683, 6.004], [1.524, 4.624, 7.07], [4.615, 4.616, 7.085], [4.608, 1.518, 7.093], [1.569, 1.52, 7.086], [4.63, 7.701, 7.11], [1.54, 7.711, 7.118], [4.69, 9.243, 8.167], [1.551, 3.076, 8.174], [1.559, 6.143, 8.148], [1.534, 0.029, 8.166], [4.578, 6.148, 8.166], [4.593, 3.066, 8.206], [3.056, 5.821, 9.214], [0.016, 2.845, 9.243], [0.052, 0.27, 9.302], [3.047, 3.255, 9.322], [3.172, 8.855, 9.934], [6.137, 5.955, 9.972], [2.636, 2.169, 11.613], [5.684, 2.493, 12.112], [2.87, 5.178, 12.161], [0.874, 8.757, 12.451], [5.903, 6.048, 14.502], [2.304, 3.103, 14.61], [3.792, -0.074, 13.741], [2.583, 6.212, 16.095], [5.186, 3.063, 16.121], [0.717, 0.167, 15.851], [5.662, 5.831, 18.437], [2.17, 3.234, 18.453], [3.756, -0.217, 17.739]]}}, {"contact_face": "(111)", "contact_strains_percent": [-1.1, -4.9], "area_angstrom2": 56.9, "formula": "C54La25Si62", "electron_barrier_eV": 0.42, "hole_barrier_eV": 1.81, "interface_energy_J_per_m2": 0.95, "rough_electron_barriers_at_the_semiconductors_upper_and_lower_faces_from_the_field_in_its_middle_eV": [0.35, 0.48], "k_mesh": [6, 4, 1], "largest_force_eV_per_angstrom": 0.232, "relaxation_settled": false, "thickest_mixed_layer_angstrom": 1.7, "contact_atoms": 25, "contact_atoms_over_3.6_angstrom_from_the_semiconductors": 12, "structure_from_the_learned_potential": {"lattice_angstrom": [[-6.157, 0.0, 0.0], [-3.079, -9.236, 0.0], [-0.255, -2.292, 36.982]], "species": ["La", "La", "La", "La", "La", "Si", "Si", "Si", "Si", "Si", "Si", "C", "C", "C", "C", "C", "C", "Si", "Si", "Si", "Si", "Si", "Si", "C", "C", "C", "C", "C", "C", "Si", "Si", "Si", "Si", "Si", "Si", "C", "C", "C", "C", "C", "C", "Si", "Si", "Si", "Si", "Si", "Si", "C", "C", "C", "C", "C", "C", "Si", "Si", "Si", "Si", "Si", "Si", "C", "C", "C", "C", "C", "C", "Si", "Si", "Si", "Si", "Si", "Si", "C", "C", "C", "C", "C", "C", "Si", "Si", "Si", "Si", "Si", "Si", "C", "C", "C", "C", "C", "C", "Si", "Si", "Si", "Si", "Si", "Si", "C", "C", "C", "C", "C", "C", "Si", "Si", "Si", "Si", "Si", "Si", "C", "C", "C", "C", "C", "C", "Si", "Si", "Si", "Si", "Si", "Si", "Si", "La", "La", "La", "La", "La", "Si", "La", "La", "La", "La", "La", "La", "La", "La", "La", "La", "La", "La", "La", "La", "La"], "cartesian_positions_angstrom": [[-2.953, -7.887, -13.317], [-6.194, -2.527, -12.91], [-3.094, -3.657, -12.915], [-3.065, -0.104, -12.187], [-6.136, -6.051, -12.199], [-8.019, -7.695, -10.362], [-4.285, -7.7, -10.369], [-1.262, -1.634, -10.299], [-4.907, -1.634, -10.311], [-4.346, -4.519, -10.294], [-1.818, -4.52, -10.303], [-4.618, -6.138, -9.314], [-1.539, -0.02, -9.308], [-7.701, -6.134, -9.312], [-4.624, -0.023, -9.31], [-4.618, -3.073, -9.151], [-1.541, -3.077, -9.15], [-3.081, -0.002, -8.22], [-6.159, -6.153, -8.22], [-3.08, -6.138, -8.179], [-6.158, -0.016, -8.176], [-3.079, -3.045, -8.101], [-6.157, -3.109, -8.102], [-6.158, -7.697, -7.135], [-3.078, -7.694, -7.108], [-6.157, -4.658, -7.067], [-3.079, -4.621, -7.067], [-3.08, -1.496, -7.065], [-6.158, -1.537, -7.066], [-4.623, -7.694, -6.008], [-7.691, -7.694, -6.008], [-4.618, -4.632, -5.978], [-7.697, -4.63, -5.978], [-1.54, -1.524, -5.977], [-4.619, -1.525, -5.976], [-1.539, -3.077, -4.903], [-1.54, 0.011, -4.9], [-4.618, -3.08, -4.903], [-4.618, 0.01, -4.901], [-7.697, -6.164, -4.901], [-4.618, -6.165, -4.9], [-6.157, -6.157, -3.81], [-6.157, -3.079, -3.81], [-3.079, -6.157, -3.81], [-3.079, -3.079, -3.81], [-3.079, 0.0, -3.81], [0.0, 0.0, -3.81], [-6.157, -4.618, -2.721], [-6.157, -1.539, -2.721], [-3.079, -4.618, -2.721], [-3.079, -1.539, -2.721], [-6.157, -7.696, -2.721], [-3.079, -7.696, -2.721], [-4.618, -7.696, -1.633], [-4.618, -4.618, -1.633], [-7.696, -7.696, -1.633], [-1.539, -4.618, -1.633], [-1.539, -1.539, -1.633], [-4.618, -1.539, -1.633], [-4.618, -6.157, -0.544], [-4.618, -3.079, -0.544], [-7.696, -6.157, -0.544], [-1.539, -3.079, -0.544], [-1.539, 0.0, -0.544], [-4.618, 0.0, -0.544], [-3.079, -9.236, 0.544], [-3.079, -6.157, 0.544], [-6.157, -9.236, 0.544], [-6.157, -6.157, 0.544], [-6.157, -3.079, 0.544], [-3.079, -3.079, 0.544], [-3.079, -7.696, 1.633], [-3.079, -4.618, 1.633], [-6.157, -7.696, 1.633], [-6.157, -4.618, 1.633], [-6.157, -1.539, 1.633], [-3.079, -1.539, 1.633], [-4.618, -1.539, 2.721], [-7.696, -7.696, 2.721], [-1.539, -1.539, 2.721], [-4.618, -7.696, 2.721], [-4.618, -4.618, 2.721], [-1.539, -4.618, 2.721], [-7.696, -9.236, 3.81], [-7.696, -6.157, 3.81], [-4.618, -9.236, 3.81], [-4.618, -6.157, 3.81], [-4.618, -3.079, 3.81], [-1.539, -3.079, 3.81], [-3.076, -3.076, 4.898], [-6.158, -9.242, 4.896], [-6.159, -3.083, 4.898], [-3.078, -9.234, 4.895], [-3.076, -6.163, 4.898], [-6.159, -6.16, 4.896], [-6.156, -1.534, 5.982], [-3.069, -4.619, 5.982], [-6.159, -7.706, 5.984], [-6.161, -4.622, 5.994], [-3.076, -1.539, 6.005], [-3.078, -7.702, 6.008], [-4.606, -4.621, 7.047], [-1.544, -4.625, 7.085], [-4.638, -7.709, 7.075], [-1.518, -1.544, 7.076], [-4.635, -1.534, 7.072], [-7.676, -7.706, 7.083], [-4.632, -6.155, 8.131], [-4.638, -3.085, 8.13], [-1.523, -3.077, 8.178], [-7.676, -6.174, 8.189], [-1.537, -0.018, 8.185], [-7.696, -9.231, 8.198], [-3.111, -6.328, 9.163], [-3.109, -2.912, 9.158], [-6.116, -5.872, 9.277], [-6.128, -3.36, 9.276], [-3.074, -0.155, 9.284], [-3.089, -9.118, 9.292], [-3.062, -4.616, 10.798], [-7.656, -7.561, 11.369], [-1.533, -1.701, 11.43], [-4.492, -1.839, 11.82], [-4.447, -7.391, 11.848], [-6.225, -4.621, 12.168], [-3.109, -4.586, 13.075], [-5.754, -8.322, 14.654], [-2.349, -6.591, 15.275], [-5.183, -4.64, 15.385], [-2.238, -2.635, 15.246], [-5.647, -0.896, 14.763], [-1.787, -0.821, 17.792], [-7.936, -8.582, 18.166], [-5.194, -6.61, 17.974], [-8.274, -4.713, 18.106], [-4.971, -2.861, 18.018], [-6.99, -2.502, 21.045], [-3.588, -0.708, 21.13], [-3.94, -7.912, 21.071], [-6.851, -6.371, 21.313], [-3.903, -4.123, 21.373]]}, "structure_relaxed_in_r2scan": {"lattice_angstrom": [[-6.157, 0.0, 0.0], [-3.079, -9.236, 0.0], [0.536, -2.459, 37.428]], "species": ["La", "La", "La", "La", "La", "Si", "Si", "Si", "Si", "Si", "Si", "C", "C", "C", "C", "C", "C", "Si", "Si", "Si", "Si", "Si", "Si", "C", "C", "C", "C", "C", "C", "Si", "Si", "Si", "Si", "Si", "Si", "C", "C", "C", "C", "C", "C", "Si", "Si", "Si", "Si", "Si", "Si", "C", "C", "C", "C", "C", "C", "Si", "Si", "Si", "Si", "Si", "Si", "C", "C", "C", "C", "C", "C", "Si", "Si", "Si", "Si", "Si", "Si", "C", "C", "C", "C", "C", "C", "Si", "Si", "Si", "Si", "Si", "Si", "C", "C", "C", "C", "C", "C", "Si", "Si", "Si", "Si", "Si", "Si", "C", "C", "C", "C", "C", "C", "Si", "Si", "Si", "Si", "Si", "Si", "C", "C", "C", "C", "C", "C", "Si", "Si", "Si", "Si", "Si", "Si", "Si", "La", "La", "La", "La", "La", "Si", "La", "La", "La", "La", "La", "La", "La", "La", "La", "La", "La", "La", "La", "La", "La"], "cartesian_positions_angstrom": [[-2.969, -7.766, -13.19], [-6.18, -2.041, -13.029], [-3.104, -4.048, -13.029], [-3.09, -0.256, -12.332], [-6.163, -5.876, -12.362], [-7.961, -7.698, -10.372], [-4.35, -7.698, -10.389], [-1.28, -1.624, -10.319], [-4.874, -1.623, -10.331], [-4.354, -4.55, -10.32], [-1.809, -4.546, -10.329], [-4.613, -6.153, -9.301], [-1.542, -0.014, -9.306], [-7.704, -6.149, -9.297], [-4.62, -0.018, -9.298], [-4.625, -3.086, -9.185], [-1.544, -3.085, -9.183], [-3.082, 0.002, -8.208], [-6.158, -6.158, -8.213], [-3.081, -6.152, -8.172], [-6.159, -0.017, -8.178], [-3.083, -3.051, -8.127], [-6.161, -3.111, -8.126], [-6.158, -7.692, -7.112], [-3.079, -7.703, -7.092], [-6.157, -4.649, -7.069], [-3.078, -4.623, -7.073], [-3.078, -1.512, -7.07], [-6.156, -1.543, -7.07], [-4.625, -7.703, -6.002], [-7.691, -7.704, -6.0], [-4.618, -4.631, -5.985], [-7.696, -4.631, -5.986], [-1.54, -1.533, -5.984], [-4.616, -1.534, -5.985], [-1.539, -3.084, -4.902], [-1.538, 0.002, -4.897], [-4.618, -3.083, -4.902], [-4.619, -0.002, -4.897], [-7.697, -6.167, -4.9], [-4.617, -6.169, -4.9], [-6.157, -6.157, -3.81], [-6.157, -3.079, -3.81], [-3.079, -6.157, -3.81], [-3.079, -3.079, -3.81], [-3.079, 0.0, -3.81], [0.0, 0.0, -3.81], [-6.157, -4.618, -2.721], [-6.157, -1.539, -2.721], [-3.079, -4.618, -2.721], [-3.079, -1.539, -2.721], [-6.157, -7.696, -2.721], [-3.079, -7.696, -2.721], [-4.618, -7.696, -1.633], [-4.618, -4.618, -1.633], [-7.696, -7.696, -1.633], [-1.539, -4.618, -1.633], [-1.539, -1.539, -1.633], [-4.618, -1.539, -1.633], [-4.618, -6.157, -0.544], [-4.618, -3.079, -0.544], [-7.696, -6.157, -0.544], [-1.539, -3.079, -0.544], [-1.539, 0.0, -0.544], [-4.618, 0.0, -0.544], [-3.079, -9.236, 0.544], [-3.079, -6.157, 0.544], [-6.157, -9.236, 0.544], [-6.157, -6.157, 0.544], [-6.157, -3.079, 0.544], [-3.079, -3.079, 0.544], [-3.079, -7.696, 1.633], [-3.079, -4.618, 1.633], [-6.157, -7.696, 1.633], [-6.157, -4.618, 1.633], [-6.157, -1.539, 1.633], [-3.079, -1.539, 1.633], [-4.618, -1.539, 2.721], [-7.696, -7.696, 2.721], [-1.539, -1.539, 2.721], [-4.618, -7.696, 2.721], [-4.618, -4.618, 2.721], [-1.539, -4.618, 2.721], [-7.696, -9.236, 3.81], [-7.696, -6.157, 3.81], [-4.618, -9.236, 3.81], [-4.618, -6.157, 3.81], [-4.618, -3.079, 3.81], [-1.539, -3.079, 3.81], [-3.079, -3.077, 4.907], [-6.158, -9.237, 4.908], [-6.157, -3.085, 4.902], [-3.078, -9.23, 4.904], [-3.078, -6.161, 4.91], [-6.157, -6.156, 4.906], [-6.158, -1.537, 5.975], [-3.072, -4.619, 5.984], [-6.159, -7.698, 5.998], [-6.16, -4.622, 6.002], [-3.084, -1.534, 6.01], [-3.082, -7.701, 6.017], [-4.602, -4.613, 7.068], [-1.55, -4.624, 7.093], [-4.639, -7.697, 7.1], [-1.515, -1.547, 7.076], [-4.651, -1.539, 7.084], [-7.68, -7.692, 7.102], [-4.625, -6.144, 8.159], [-4.647, -3.078, 8.147], [-1.525, -3.078, 8.162], [-7.685, -6.16, 8.207], [-1.549, -0.02, 8.18], [-7.72, -9.231, 8.202], [-3.106, -6.32, 9.238], [-3.098, -2.859, 9.167], [-6.117, -5.88, 9.32], [-6.148, -3.313, 9.314], [-3.088, -0.245, 9.265], [-3.11, -9.1, 9.307], [-3.056, -4.52, 10.863], [-7.488, -7.792, 11.415], [-1.551, -1.448, 11.544], [-4.621, -1.976, 12.093], [-4.278, -7.145, 12.106], [-6.167, -4.623, 12.134], [-3.088, -4.436, 13.153], [-5.27, -8.244, 15.093], [-2.074, -6.299, 15.391], [-5.018, -4.39, 15.547], [-2.08, -2.509, 15.309], [-5.173, -0.509, 15.088], [-1.57, -0.775, 18.284], [-7.725, -8.241, 18.368], [-4.712, -6.402, 18.284], [-7.845, -4.42, 18.384], [-4.685, -2.497, 18.409], [-6.738, -2.351, 21.371], [-3.508, -0.579, 21.357], [-3.622, -8.137, 21.294], [-6.677, -6.356, 21.476], [-3.589, -4.229, 21.484]]}}, {"contact_face": "(100)", "contact_strains_percent": [4.2, 4.2], "area_angstrom2": 75.8, "formula": "C80La31Si91", "electron_barrier_eV": 0.43, "hole_barrier_eV": 1.8, "interface_energy_J_per_m2": 0.96, "rough_electron_barriers_at_the_semiconductors_upper_and_lower_faces_from_the_field_in_its_middle_eV": [0.59, 0.26], "k_mesh": [4, 4, 1], "largest_force_eV_per_angstrom": 0.147, "relaxation_settled": true, "thickest_mixed_layer_angstrom": 3.1, "contact_atoms": 31, "contact_atoms_over_3.6_angstrom_from_the_semiconductors": 13, "structure_from_the_learned_potential": {"lattice_angstrom": [[6.157, 6.157, 0.0], [-6.157, 6.157, 0.0], [-1.702, 0.783, 39.087]], "species": ["La", "La", "La", "La", "La", "La", "La", "La", "Si", "La", "La", "La", "Si", "Si", "Si", "Si", "Si", "Si", "Si", "Si", "C", "C", "C", "C", "C", "C", "C", "C", "Si", "Si", "Si", "Si", "Si", "Si", "Si", "Si", "C", "C", "C", "C", "C", "C", "C", "C", "Si", "Si", "Si", "Si", "Si", "Si", "Si", "Si", "C", "C", "C", "C", "C", "C", "C", "C", "Si", "Si", "Si", "Si", "Si", "Si", "Si", "Si", "C", "C", "C", "C", "C", "C", "C", "C", "Si", "Si", "Si", "Si", "Si", "Si", "Si", "Si", "C", "C", "C", "C", "C", "C", "C", "C", "Si", "Si", "Si", "Si", "Si", "Si", "Si", "Si", "C", "C", "C", "C", "C", "C", "C", "C", "Si", "Si", "Si", "Si", "Si", "Si", "Si", "Si", "C", "C", "C", "C", "C", "C", "C", "C", "Si", "Si", "Si", "Si", "Si", "Si", "Si", "Si", "C", "C", "C", "C", "C", "C", "C", "C", "Si", "Si", "Si", "Si", "Si", "Si", "Si", "Si", "C", "C", "C", "C", "C", "C", "C", "C", "Si", "Si", "Si", "Si", "Si", "Si", "Si", "Si", "C", "C", "C", "C", "C", "C", "C", "C", "Si", "Si", "Si", "Si", "Si", "Si", "Si", "Si", "La", "La", "La", "La", "La", "Si", "Si", "La", "La", "La", "La", "La", "La", "La", "La", "La", "La", "La", "La", "La", "La", "La"], "cartesian_positions_angstrom": [[-1.465, 1.186, -15.441], [0.152, 5.322, -15.624], [1.192, 8.751, -15.625], [3.726, 3.522, -14.831], [-3.478, 6.572, -15.196], [-2.932, 4.085, -13.116], [2.942, 6.312, -12.958], [0.4, 2.961, -12.592], [-3.051, 7.566, -12.36], [-0.16, 9.197, -12.012], [-5.942, 6.129, -12.133], [-0.273, 6.247, -12.219], [4.351, 7.731, -10.363], [4.247, 4.712, -10.339], [1.821, 4.686, -10.347], [1.87, 7.67, -10.33], [-4.246, 4.562, -10.313], [-1.802, 4.533, -10.312], [-4.317, 7.729, -10.247], [-1.912, 7.68, -10.207], [-1.556, 9.28, -9.297], [-4.613, 6.134, -9.286], [-1.538, 6.114, -9.266], [1.549, 3.131, -9.268], [1.556, 6.174, -9.221], [4.605, 6.195, -9.244], [1.55, 9.211, -9.254], [-1.56, 3.058, -9.213], [-0.003, 9.242, -8.207], [6.152, 6.16, -8.201], [0.008, 6.157, -8.185], [-0.001, 3.083, -8.188], [-3.08, 6.144, -8.145], [3.076, 3.105, -8.145], [3.083, 6.173, -8.117], [3.076, 9.223, -8.113], [-0.01, 7.705, -7.11], [-0.0, 10.776, -7.112], [0.01, 1.537, -7.104], [-0.0, 4.62, -7.095], [-3.076, 7.701, -7.087], [3.083, 4.626, -7.06], [-3.084, 4.618, -7.062], [3.075, 7.698, -7.043], [-1.535, 7.7, -5.991], [1.536, 1.54, -5.992], [-1.53, 10.776, -5.987], [1.533, 4.619, -5.984], [1.53, 10.777, -5.987], [-1.533, 4.619, -5.985], [-1.528, 1.54, -5.984], [1.527, 7.699, -5.983], [-1.536, 3.08, -4.902], [-1.538, 6.16, -4.906], [-4.621, 6.158, -4.905], [1.538, 3.077, -4.904], [1.534, 6.158, -4.902], [1.533, 9.239, -4.903], [-1.537, 9.236, -4.904], [4.623, 6.157, -4.903], [0.0, 0.0, -3.81], [0.0, 3.079, -3.81], [-3.079, 3.079, -3.81], [-3.079, 6.157, -3.81], [3.079, 3.079, -3.81], [3.079, 6.157, -3.81], [0.0, 6.157, -3.81], [0.0, 9.236, -3.81], [0.0, 1.539, -2.721], [0.0, 4.618, -2.721], [-3.079, 4.618, -2.721], [-3.079, 7.696, -2.721], [3.079, 4.618, -2.721], [3.079, 7.696, -2.721], [0.0, 7.696, -2.721], [0.0, 10.775, -2.721], [1.539, 10.775, -1.633], [1.539, 1.539, -1.633], [4.618, 7.696, -1.633], [-1.539, 4.618, -1.633], [-1.539, 7.696, -1.633], [4.618, 4.618, -1.633], [1.539, 4.618, -1.633], [1.539, 7.696, -1.633], [-4.618, 6.157, -0.544], [1.539, 3.079, -0.544], [-1.539, 3.079, -0.544], [-1.539, 6.157, -0.544], [-1.539, 9.236, -0.544], [4.618, 6.157, -0.544], [1.539, 6.157, -0.544], [1.539, 9.236, -0.544], [-3.079, 3.079, 0.544], [-3.079, 6.157, 0.544], [0.0, 0.0, 0.544], [0.0, 3.079, 0.544], [0.0, 6.157, 0.544], [0.0, 9.236, 0.544], [3.079, 3.079, 0.544], [3.079, 6.157, 0.544], [-3.079, 4.618, 1.633], [-3.079, 7.696, 1.633], [0.0, 1.539, 1.633], [0.0, 4.618, 1.633], [0.0, 7.696, 1.633], [0.0, 10.775, 1.633], [3.079, 4.618, 1.633], [3.079, 7.696, 1.633], [4.618, 7.696, 2.721], [-1.539, 4.618, 2.721], [-4.618, 4.618, 2.721], [1.539, 1.539, 2.721], [1.539, 4.618, 2.721], [1.539, 7.696, 2.721], [-1.539, 7.696, 2.721], [4.618, 4.618, 2.721], [-1.539, 3.079, 3.81], [-1.539, 6.157, 3.81], [-4.618, 6.157, 3.81], [1.539, 3.079, 3.81], [1.539, 6.157, 3.81], [1.539, 9.236, 3.81], [-1.539, 9.236, 3.81], [4.618, 6.157, 3.81], [0.001, -0.001, 4.904], [0.001, 3.077, 4.902], [-3.078, 3.08, 4.896], [-3.078, 6.158, 4.898], [3.078, 3.074, 4.896], [3.079, 6.155, 4.899], [0.0, 6.156, 4.904], [0.0, 9.234, 4.899], [3.078, 7.7, 5.986], [-3.08, 4.616, 5.986], [3.08, 4.609, 5.984], [-3.078, 7.698, 5.988], [0.0, 7.7, 5.995], [-0.002, 10.767, 5.993], [0.002, 4.612, 5.997], [-0.002, 1.542, 5.999], [-1.544, 10.761, 7.078], [1.544, 7.699, 7.079], [4.611, 7.697, 7.082], [-1.544, 4.61, 7.079], [-1.544, 7.703, 7.079], [1.542, 10.763, 7.078], [1.549, 4.607, 7.08], [-4.61, 7.701, 7.082], [4.609, 6.142, 8.155], [1.547, 6.155, 8.156], [-1.548, 6.163, 8.156], [-4.609, 6.15, 8.157], [-1.55, 3.076, 8.184], [1.559, 3.075, 8.196], [1.54, 9.232, 8.189], [-1.546, 9.232, 8.201], [0.003, 6.162, 9.215], [-0.003, 12.298, 9.215], [3.077, 6.152, 9.246], [0.002, 3.076, 9.26], [-3.078, 6.151, 9.246], [0.002, 9.233, 9.283], [3.073, 9.228, 9.294], [-3.071, 9.237, 9.312], [-0.003, 4.628, 10.293], [-0.017, 1.52, 10.291], [0.022, 7.695, 10.342], [0.001, 10.77, 10.346], [3.081, 7.678, 10.36], [-3.077, 4.624, 10.366], [3.068, 4.623, 10.399], [-3.076, 7.686, 10.393], [-4.676, 7.383, 11.36], [-1.504, 4.846, 11.398], [1.481, 4.912, 11.414], [-1.496, 7.32, 11.403], [4.635, 4.991, 11.416], [4.632, 7.483, 11.422], [1.558, 7.395, 11.443], [-4.619, 4.909, 11.43], [-3.138, 9.158, 13.154], [-0.077, 9.247, 13.206], [-2.869, 3.189, 13.764], [-0.165, 5.845, 13.86], [0.111, 0.266, 13.793], [-3.156, 6.184, 14.684], [-1.852, 5.036, 16.322], [0.138, 2.767, 16.303], [4.027, 5.764, 16.568], [1.286, 10.963, 16.854], [-2.388, 8.116, 16.829], [0.638, 7.003, 16.868], [3.33, 8.654, 18.498], [1.875, 4.67, 18.801], [-5.531, 7.141, 18.991], [-0.655, 9.426, 19.539], [-1.781, 5.771, 19.297], [1.155, 6.87, 21.519], [-0.575, 3.457, 21.685], [4.555, 5.937, 21.141], [-3.448, 8.655, 21.297], [-4.185, 4.523, 21.605]]}, "structure_relaxed_in_r2scan": {"lattice_angstrom": [[6.157, 6.157, 0.0], [-6.157, 6.157, 0.0], [-1.808, 1.057, 39.744]], "species": ["La", "La", "La", "La", "La", "La", "La", "La", "Si", "La", "La", "La", "Si", "Si", "Si", "Si", "Si", "Si", "Si", "Si", "C", "C", "C", "C", "C", "C", "C", "C", "Si", "Si", "Si", "Si", "Si", "Si", "Si", "Si", "C", "C", "C", "C", "C", "C", "C", "C", "Si", "Si", "Si", "Si", "Si", "Si", "Si", "Si", "C", "C", "C", "C", "C", "C", "C", "C", "Si", "Si", "Si", "Si", "Si", "Si", "Si", "Si", "C", "C", "C", "C", "C", "C", "C", "C", "Si", "Si", "Si", "Si", "Si", "Si", "Si", "Si", "C", "C", "C", "C", "C", "C", "C", "C", "Si", "Si", "Si", "Si", "Si", "Si", "Si", "Si", "C", "C", "C", "C", "C", "C", "C", "C", "Si", "Si", "Si", "Si", "Si", "Si", "Si", "Si", "C", "C", "C", "C", "C", "C", "C", "C", "Si", "Si", "Si", "Si", "Si", "Si", "Si", "Si", "C", "C", "C", "C", "C", "C", "C", "C", "Si", "Si", "Si", "Si", "Si", "Si", "Si", "Si", "C", "C", "C", "C", "C", "C", "C", "C", "Si", "Si", "Si", "Si", "Si", "Si", "Si", "Si", "C", "C", "C", "C", "C", "C", "C", "C", "Si", "Si", "Si", "Si", "Si", "Si", "Si", "Si", "La", "La", "La", "La", "La", "Si", "Si", "La", "La", "La", "La", "La", "La", "La", "La", "La", "La", "La", "La", "La", "La", "La"], "cartesian_positions_angstrom": [[-1.292, 1.033, -15.633], [0.32, 5.129, -15.69], [1.397, 8.613, -15.711], [3.856, 3.376, -14.969], [-3.505, 6.346, -15.218], [-2.867, 3.574, -12.973], [2.974, 5.957, -12.922], [0.574, 2.982, -12.831], [-3.036, 7.542, -12.433], [-0.266, 9.203, -12.15], [-5.908, 6.151, -12.258], [-0.3, 6.198, -12.3], [4.401, 7.711, -10.386], [4.271, 4.696, -10.334], [1.796, 4.649, -10.351], [1.828, 7.669, -10.373], [-4.276, 4.54, -10.341], [-1.796, 4.522, -10.313], [-4.367, 7.744, -10.312], [-1.871, 7.667, -10.266], [-1.563, 9.258, -9.292], [-4.61, 6.132, -9.307], [-1.549, 6.11, -9.268], [1.561, 3.113, -9.241], [1.556, 6.165, -9.236], [4.589, 6.183, -9.235], [1.559, 9.192, -9.251], [-1.557, 3.038, -9.215], [0.0, 9.227, -8.212], [6.151, 6.152, -8.211], [0.006, 6.154, -8.197], [-0.001, 3.073, -8.19], [-3.088, 6.136, -8.158], [3.078, 3.092, -8.138], [3.074, 6.169, -8.126], [3.08, 9.21, -8.125], [-0.008, 7.693, -7.101], [0.002, 10.765, -7.111], [0.011, 1.529, -7.099], [0.0, 4.617, -7.097], [-3.075, 7.687, -7.083], [3.081, 4.622, -7.057], [-3.086, 4.608, -7.067], [3.073, 7.69, -7.04], [-1.536, 7.693, -5.994], [1.537, 1.534, -5.994], [-1.53, 10.773, -5.991], [1.531, 4.614, -5.987], [1.53, 10.772, -5.99], [-1.534, 4.616, -5.99], [-1.528, 1.534, -5.987], [1.528, 7.695, -5.983], [-1.534, 3.075, -4.901], [-1.535, 6.156, -4.902], [-4.621, 6.154, -4.901], [1.538, 3.073, -4.901], [1.533, 6.152, -4.9], [1.531, 9.234, -4.899], [-1.535, 9.231, -4.904], [4.624, 6.152, -4.9], [0.0, 0.0, -3.81], [0.0, 3.079, -3.81], [-3.079, 3.079, -3.81], [-3.079, 6.157, -3.81], [3.079, 3.079, -3.81], [3.079, 6.157, -3.81], [0.0, 6.157, -3.81], [0.0, 9.236, -3.81], [0.0, 1.539, -2.721], [0.0, 4.618, -2.721], [-3.079, 4.618, -2.721], [-3.079, 7.696, -2.721], [3.079, 4.618, -2.721], [3.079, 7.696, -2.721], [0.0, 7.696, -2.721], [0.0, 10.775, -2.721], [1.539, 10.775, -1.633], [1.539, 1.539, -1.633], [4.618, 7.696, -1.633], [-1.539, 4.618, -1.633], [-1.539, 7.696, -1.633], [4.618, 4.618, -1.633], [1.539, 4.618, -1.633], [1.539, 7.696, -1.633], [-4.618, 6.157, -0.544], [1.539, 3.079, -0.544], [-1.539, 3.079, -0.544], [-1.539, 6.157, -0.544], [-1.539, 9.236, -0.544], [4.618, 6.157, -0.544], [1.539, 6.157, -0.544], [1.539, 9.236, -0.544], [-3.079, 3.079, 0.544], [-3.079, 6.157, 0.544], [0.0, 0.0, 0.544], [0.0, 3.079, 0.544], [0.0, 6.157, 0.544], [0.0, 9.236, 0.544], [3.079, 3.079, 0.544], [3.079, 6.157, 0.544], [-3.079, 4.618, 1.633], [-3.079, 7.696, 1.633], [0.0, 1.539, 1.633], [0.0, 4.618, 1.633], [0.0, 7.696, 1.633], [0.0, 10.775, 1.633], [3.079, 4.618, 1.633], [3.079, 7.696, 1.633], [4.618, 7.696, 2.721], [-1.539, 4.618, 2.721], [-4.618, 4.618, 2.721], [1.539, 1.539, 2.721], [1.539, 4.618, 2.721], [1.539, 7.696, 2.721], [-1.539, 7.696, 2.721], [4.618, 4.618, 2.721], [-1.539, 3.079, 3.81], [-1.539, 6.157, 3.81], [-4.618, 6.157, 3.81], [1.539, 3.079, 3.81], [1.539, 6.157, 3.81], [1.539, 9.236, 3.81], [-1.539, 9.236, 3.81], [4.618, 6.157, 3.81], [0.0, 0.001, 4.903], [-0.001, 3.075, 4.902], [-3.078, 3.08, 4.896], [-3.079, 6.155, 4.901], [3.078, 3.076, 4.894], [3.078, 6.158, 4.902], [0.0, 6.154, 4.903], [0.001, 9.235, 4.899], [3.079, 7.704, 5.986], [-3.081, 4.613, 5.988], [3.082, 4.609, 5.982], [-3.076, 7.7, 5.986], [0.001, 7.699, 5.988], [0.0, 10.772, 5.988], [0.004, 4.611, 5.992], [0.001, 1.54, 5.999], [-1.541, 10.763, 7.077], [1.543, 7.704, 7.078], [4.611, 7.706, 7.084], [-1.542, 4.611, 7.078], [-1.54, 7.706, 7.078], [1.54, 10.761, 7.081], [1.548, 4.611, 7.078], [-4.61, 7.706, 7.085], [4.613, 6.148, 8.143], [1.546, 6.156, 8.147], [-1.547, 6.164, 8.149], [-4.612, 6.153, 8.151], [-1.547, 3.083, 8.187], [1.553, 3.083, 8.192], [1.538, 9.233, 8.19], [-1.546, 9.234, 8.189], [0.003, 6.165, 9.22], [-0.006, 12.306, 9.222], [3.079, 6.16, 9.234], [0.0, 3.075, 9.271], [-3.076, 6.154, 9.242], [-0.004, 9.232, 9.285], [3.072, 9.228, 9.301], [-3.068, 9.238, 9.31], [0.003, 4.632, 10.291], [-0.015, 1.522, 10.302], [0.015, 7.695, 10.346], [-0.004, 10.772, 10.343], [3.079, 7.668, 10.351], [-3.077, 4.634, 10.358], [3.083, 4.643, 10.375], [-3.062, 7.679, 10.383], [-4.656, 7.386, 11.368], [-1.509, 4.843, 11.412], [1.498, 4.898, 11.41], [-1.49, 7.358, 11.441], [4.636, 4.961, 11.446], [4.618, 7.496, 11.438], [1.553, 7.414, 11.469], [-4.62, 4.907, 11.438], [-3.259, 9.156, 13.305], [-0.018, 9.27, 13.328], [-2.784, 3.189, 13.783], [-0.147, 5.792, 13.837], [0.086, 0.341, 13.745], [-3.173, 6.156, 14.726], [-1.838, 5.178, 16.438], [0.155, 2.895, 16.498], [4.177, 5.866, 16.676], [1.278, 11.001, 16.969], [-2.457, 8.28, 16.84], [0.686, 7.018, 17.088], [3.385, 8.646, 18.802], [2.019, 4.622, 19.21], [-5.305, 7.443, 19.45], [-0.273, 9.561, 19.609], [-1.604, 5.882, 19.481], [1.163, 6.959, 21.728], [-0.652, 3.357, 21.951], [4.533, 5.978, 21.472], [-3.163, 8.663, 21.804], [-4.158, 4.881, 22.084]]}}], "notes_on_the_results": {"notes": ["the relaxation of cell 2 stopped before it had settled, so those values aren't a fully relaxed interface's", "in all of its cells the two crystals have mixed, so the interface isn't abrupt: the barrier there is that of the mixed layer found, and not of the contact's own crystal and face, and the interface energy includes the heat of that reaction, as far as this thin cell and short search let it go", "the search could add or remove atoms at the chemical potentials given, as if from a reservoir, and the interface energy includes what that gained; had the two crystals been their only source, with pure elements left over, the same cells would give 1.28 J/m², or less if those elements reacted in turn"]}, "run_times": ["structure search with the learned potential PET-MAD, 3 runs (141 to 202 atoms): 658 to 1,109 s each on 16 vCPUs (AMD EPYC).", "r²SCAN relaxation in our DFT code, 3 runs (141 to 202 atoms): 183 to 1,124 s each on 16 vCPUs (AMD EPYC, Intel Xeon).", "r²SCAN single point in our DFT code (146 atoms): 551 s on 16 vCPUs (Intel Xeon).", "r²SCAN single point in our DFT code, 2 runs (141 to 202 atoms): 157 to 275 s each on 16 vCPUs (AMD EPYC)."]}